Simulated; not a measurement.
{"material": "CaGe on 4H-SiC(0001)", "family": "contacts to silicon carbide", "design": {"semiconductor": "4H-SiC", "face": "(0001)", "contact": "CaGe"}, "name": "CaGe on 4H-SiC(0001)", "semiconductor": "4H-SiC", "semiconductor_face": "(0001)", "contact": "CaGe", "contact_structure": "CrB type", "contact_space_group": "Cmcm", "spin": "none, so any magnetic order is left out", "terminating_element": null, "segregated_element": null, "method": "Periodic cells of alternating semiconductor and contact, each with two interfaces and its own orientation of the contact, which takes the strain. The learned potential PET-MAD chose each cell's endings and arrangement. Our DFT code then relaxed all but the semiconductor's middle in r²SCAN (PAW, 480 eV). A barrier joins r²SCAN's Fermi level to the bulk's HSE06 band edges through the electrostatic potential in that middle, with spin–orbit coupling in the valence edge. It is the named face's, and the interface energy is the mean of that face's and the opposite one's. The interface energy is against the bulk semiconductor and the strained contact, whose strain energy is the learned potential's, at the chemical potentials given, which are in the middle of any range that is left free, and against the pure element for any added atoms. That with no reservoir has each cell at the potentials that favour it least, of those that the two crystals allow. A relaxation has settled once its forces are under 0.12 eV/Å and the next step promises under 0.03 eV, or once they are under 0.35 eV/Å and two steps have gained under 0.03 eV.", "check_against_measurements": {"summary": "This method failed its comparison with measurements on such contacts. Against 8 published barriers of cleanly laid or reacted contacts on bare 6H-SiC, it was 0.39 eV off (root mean square), and 0.18 eV too high on average. Seven more, on oxygen-covered 3C-SiC, were 0.71 eV too low. Over all 15, the difference between two contacts was 0.51 eV off, which is worse than the 0.41 eV of predicting none, and had the right sign in only 12 of 23 pairs that differ by 0.2 eV or more. Most compounds, and interface energies, are unchecked. The calculated gaps are 0.11 to 0.14 eV under the measured ones in Hara's thesis (Kyoto University). So these values are this method's, and aren't known to be a real contact's.", "properties": {}}, "notes": ["on this polar face the barrier is rough, as the potential's slope in the semiconductor's middle is followed in a straight line to the face", "every interface is clean and at 0 K; the search lets the outer 3 to 4 Å of each crystal mix, which for a reactive metal can take up most or all of the contact, as that may be only 11 Å thick", "the search is short and can miss the lowest arrangement, and the barriers have no image lowering or band bending", "the k-mesh is shifted to leave out the zone's centre, so states at a band's very edge aren't sampled; a negative barrier means that the Fermi level lies in the band, and its size is rough", "VASP supplied the band edges' small steps from the k-mesh to the true extrema, and the spin–orbit shift", "the search could add or remove outer atoms, so the element that meets the contact needn't be the one that usually ends this face"], "electron_barrier_eV": 0.77, "hole_barrier_eV": 2.37, "hse06_band_gap_eV": 3.14, "interface_energy_J_per_m2": 1.96, "interface_energy_with_no_reservoir_J_per_m2": 2.26, "values_are": "means over the cells", "cells_without_a_result": 0, "barrier_standard_error_eV": 0.19, "barrier_standard_error_is": "from the 0.27 eV by which such a contact's cells usually scatter", "chemical_potentials_against_the_elements_eV": {"Si": -0.36, "C": -0.36, "Ca": -0.76, "Ge": -0.76}, "cells": [{"contact_face": "(010)", "contact_strains_percent": [1.2, -0.3], "area_angstrom2": 73.7, "formula": "C72Ca24Ge19Si77", "electron_barrier_eV": 0.71, "hole_barrier_eV": 2.43, "interface_energy_J_per_m2": 1.89, "rough_electron_barrier_at_the_opposite_face_eV": 2.86, "k_mesh": [4, 4, 1], "largest_force_eV_per_angstrom": 0.096, "relaxation_settled": true, "thickest_mixed_layer_angstrom": 0.2, "contact_atoms": 43, "contact_atoms_over_3.6_angstrom_from_the_semiconductors": 28, "structure_from_the_learned_potential": {"lattice_angstrom": [[9.227, 0.0, 0.0], [-4.614, 7.991, 0.0], [0.83, 2.403, 36.746]], "species": ["Ge", "Ge", "Ge", "Ge", "Ca", "Ca", "Ca", "Ca", "Ca", "Ca", "Ca", "Ca", "Si", "Si", "Si", "Si", "C", "C", "C", "C", "C", "C", "C", "C", "C", "Si", "Si", "Si", "Si", "Si", "Si", "Si", "Si", "Si", "C", "C", "C", "C", "C", "C", "C", "C", "C", "Si", "Si", "Si", "Si", "Si", "Si", "Si", "Si", "Si", "C", "C", "C", "C", "C", "C", "C", "C", "C", "Si", "Si", "Si", "Si", "Si", "Si", "Si", "Si", "Si", "C", "C", "C", "C", "C", "C", "C", "C", "C", "Si", "Si", "Si", "Si", "Si", "Si", "Si", "Si", "Si", "C", "C", "C", "C", "C", "C", "C", "C", "C", "Si", "Si", "Si", "Si", "Si", "Si", "Si", "Si", "Si", "C", "C", "C", "C", "C", "C", "C", "C", "C", "Si", "Si", "Si", "Si", "Si", "Si", "Si", "Si", "Si", "C", "C", "C", "C", "C", "C", "C", "C", "C", "Si", "Si", "Si", "Si", "Si", "Si", "Si", "Si", "Si", "C", "C", "C", "C", "C", "C", "C", "C", "C", "Si", "Si", "Si", "Si", "Si", "Si", "Si", "Si", "Si", "Si", "Ge", "Ge", "Ge", "Ca", "Ca", "Ca", "Ca", "Ca", "Ca", "Ca", "Ca", "Ge", "Ge", "Ge", "Ge", "Ge", "Ge", "Ge", "Ge", "Ca", "Ca", "Ca", "Ca", "Ca", "Ca", "Ca", "Ca", "Ge", "Ge", "Ge", "Ge"], "cartesian_positions_angstrom": [[-2.417, 7.358, -13.406], [5.76, 1.42, -13.388], [0.006, 3.397, -13.379], [3.364, 5.396, -13.371], [8.587, 0.405, -12.962], [2.958, 2.381, -12.659], [0.392, 6.424, -12.612], [6.296, 4.358, -12.535], [-3.144, 7.279, -10.213], [6.71, 1.33, -9.984], [0.717, 2.962, -9.916], [2.7, 5.733, -9.857], [5.004, 3.99, -9.766], [3.536, 1.626, -9.771], [-0.15, 7.304, -9.774], [-1.854, 4.464, -9.773], [1.524, 4.443, -7.941], [4.615, 4.413, -7.922], [3.099, 1.768, -7.906], [3.068, 7.111, -7.894], [-0.011, 1.785, -7.89], [-0.01, 7.113, -7.879], [-1.559, 4.445, -7.879], [-3.082, 7.107, -7.818], [6.172, 1.76, -7.723], [7.716, 0.876, -7.249], [3.043, 3.557, -7.302], [1.51, 0.873, -7.302], [4.618, 6.247, -7.308], [6.155, 3.503, -7.23], [-1.578, 6.242, -7.268], [1.539, 6.21, -7.266], [4.655, 0.9, -7.225], [0.005, 3.552, -7.248], [1.532, 6.216, -5.351], [4.603, 0.879, -5.32], [3.077, 3.55, -5.374], [4.605, 6.2, -5.362], [7.705, 0.879, -5.316], [6.151, 3.565, -5.324], [-1.529, 6.211, -5.347], [1.544, 0.901, -5.356], [-0.005, 3.558, -5.344], [3.08, 7.098, -4.739], [6.159, 1.77, -4.741], [4.61, 4.442, -4.736], [-3.08, 7.104, -4.758], [0.005, 1.773, -4.736], [-1.54, 4.446, -4.726], [-0.004, 7.098, -4.727], [3.071, 1.774, -4.735], [1.539, 4.441, -4.742], [3.076, 7.103, -2.836], [6.152, 1.776, -2.836], [4.614, 4.44, -2.836], [-3.076, 7.103, -2.836], [0.0, 1.776, -2.836], [-1.538, 4.44, -2.836], [0.0, 7.103, -2.836], [3.076, 1.776, -2.836], [1.538, 4.44, -2.836], [0.0, 0.0, -2.205], [7.69, 2.664, -2.205], [6.152, 5.327, -2.205], [-1.538, 7.991, -2.205], [1.538, 2.664, -2.205], [0.0, 5.327, -2.205], [1.538, 7.991, -2.205], [4.614, 2.664, -2.205], [3.076, 5.327, -2.205], [0.0, 0.0, -0.312], [7.69, 2.664, -0.312], [6.152, 5.327, -0.312], [-1.538, 7.991, -0.312], [1.538, 2.664, -0.312], [0.0, 5.327, -0.312], [1.538, 7.991, -0.312], [4.614, 2.664, -0.312], [3.076, 5.327, -0.312], [3.076, 7.103, 0.312], [6.152, 1.776, 0.312], [4.614, 4.44, 0.312], [-3.076, 7.103, 0.312], [0.0, 1.776, 0.312], [-1.538, 4.44, 0.312], [0.0, 7.103, 0.312], [3.076, 1.776, 0.312], [1.538, 4.44, 0.312], [3.076, 7.103, 2.199], [6.152, 1.776, 2.199], [4.614, 4.44, 2.199], [-3.076, 7.103, 2.199], [0.0, 1.776, 2.199], [-1.538, 4.44, 2.199], [0.0, 7.103, 2.199], [3.076, 1.776, 2.199], [1.538, 4.44, 2.199], [1.538, 6.215, 2.83], [4.614, 0.888, 2.83], [3.076, 3.552, 2.83], [4.614, 6.215, 2.83], [7.69, 0.888, 2.83], [6.152, 3.552, 2.83], [-1.538, 6.215, 2.83], [1.538, 0.888, 2.83], [0.0, 3.552, 2.83], [1.533, 6.214, 4.736], [4.611, 0.892, 4.737], [3.078, 3.549, 4.737], [4.613, 6.218, 4.734], [7.691, 0.887, 4.734], [6.15, 3.551, 4.732], [-1.529, 6.218, 4.727], [1.537, 0.889, 4.725], [0.006, 3.559, 4.727], [3.064, 7.098, 5.348], [6.154, 1.773, 5.349], [4.612, 4.444, 5.349], [-3.064, 7.103, 5.333], [0.004, 1.788, 5.334], [-1.538, 4.44, 5.333], [0.002, 7.114, 5.357], [3.066, 1.771, 5.357], [1.547, 4.437, 5.357], [-3.056, 7.1, 7.224], [-1.538, 4.44, 7.222], [0.006, 1.796, 7.225], [1.555, 4.438, 7.271], [0.005, 7.121, 7.272], [3.054, 1.765, 7.268], [3.057, 7.094, 7.256], [4.614, 4.446, 7.254], [6.156, 1.775, 7.254], [4.617, 7.994, 7.76], [-0.002, 5.328, 7.828], [4.599, 2.657, 7.838], [-1.531, 2.674, 7.85], [-3.064, 5.33, 7.85], [1.532, 2.669, 7.908], [-1.538, 7.986, 7.909], [3.087, 5.325, 7.911], [6.154, 0.014, 7.91], [4.614, 7.992, 9.59], [-0.008, 5.326, 9.679], [4.578, 2.645, 9.694], [-1.523, 2.677, 9.769], [-3.057, 5.336, 9.769], [1.52, 2.677, 9.894], [-1.537, 7.973, 9.897], [6.165, 0.034, 9.923], [3.109, 5.324, 9.926], [-0.023, 1.691, 10.334], [-3.16, 7.128, 10.336], [-1.504, 4.46, 10.439], [3.157, 7.152, 10.417], [1.477, 4.511, 10.459], [0.031, 7.02, 10.459], [6.125, 1.898, 10.393], [4.704, 4.358, 10.392], [3.096, 1.79, 10.506], [0.662, 5.724, 12.55], [4.489, 7.93, 12.445], [5.732, 3.322, 12.503], [3.374, 1.963, 12.88], [3.456, 5.055, 13.165], [6.097, 0.492, 13.174], [0.333, 2.846, 13.208], [-1.986, 6.904, 13.215], [6.48, 3.761, 15.606], [3.116, 1.816, 15.729], [4.275, 7.812, 15.701], [0.769, 5.788, 15.703], [0.182, 2.799, 16.298], [-2.113, 6.776, 16.303], [3.674, 4.818, 16.314], [5.991, 0.798, 16.314], [7.701, 1.801, 17.96], [5.394, 5.797, 17.969], [1.931, 3.809, 17.951], [-0.367, 7.785, 17.962], [-0.961, 4.794, 18.601], [1.358, 0.805, 18.615], [2.513, 6.8, 18.616], [4.824, 2.806, 18.617], [7.658, 1.785, 21.071], [5.407, 5.809, 21.118], [1.965, 3.816, 21.063], [-0.386, 7.776, 21.123], [-0.932, 4.804, 21.694], [1.327, 0.791, 21.691], [2.512, 6.795, 21.698], [4.814, 2.794, 21.749]]}, "structure_relaxed_in_r2scan": {"lattice_angstrom": [[9.227, 0.0, 0.0], [-4.614, 7.991, 0.0], [0.808, 2.373, 36.677]], "species": ["Ge", "Ge", "Ge", "Ge", "Ca", "Ca", "Ca", "Ca", "Ca", "Ca", "Ca", "Ca", "Si", "Si", "Si", "Si", "C", "C", "C", "C", "C", "C", "C", "C", "C", "Si", "Si", "Si", "Si", "Si", "Si", "Si", "Si", "Si", "C", "C", "C", "C", "C", "C", "C", "C", "C", "Si", "Si", "Si", "Si", "Si", "Si", "Si", "Si", "Si", "C", "C", "C", "C", "C", "C", "C", "C", "C", "Si", "Si", "Si", "Si", "Si", "Si", "Si", "Si", "Si", "C", "C", "C", "C", "C", "C", "C", "C", "C", "Si", "Si", "Si", "Si", "Si", "Si", "Si", "Si", "Si", "C", "C", "C", "C", "C", "C", "C", "C", "C", "Si", "Si", "Si", "Si", "Si", "Si", "Si", "Si", "Si", "C", "C", "C", "C", "C", "C", "C", "C", "C", "Si", "Si", "Si", "Si", "Si", "Si", "Si", "Si", "Si", "C", "C", "C", "C", "C", "C", "C", "C", "C", "Si", "Si", "Si", "Si", "Si", "Si", "Si", "Si", "Si", "C", "C", "C", "C", "C", "C", "C", "C", "C", "Si", "Si", "Si", "Si", "Si", "Si", "Si", "Si", "Si", "Si", "Ge", "Ge", "Ge", "Ca", "Ca", "Ca", "Ca", "Ca", "Ca", "Ca", "Ca", "Ge", "Ge", "Ge", "Ge", "Ge", "Ge", "Ge", "Ge", "Ca", "Ca", "Ca", "Ca", "Ca", "Ca", "Ca", "Ca", "Ge", "Ge", "Ge", "Ge"], "cartesian_positions_angstrom": [[-2.361, 7.401, -13.399], [5.828, 1.426, -13.395], [0.096, 3.466, -13.398], [3.4, 5.394, -13.396], [8.65, 0.441, -12.956], [3.047, 2.407, -12.599], [0.44, 6.464, -12.571], [6.37, 4.376, -12.474], [-3.16, 7.283, -10.152], [6.793, 1.305, -9.917], [0.802, 2.944, -9.87], [2.734, 5.682, -9.795], [5.044, 4.003, -9.784], [3.546, 1.609, -9.76], [-0.109, 7.273, -9.738], [-1.785, 4.426, -9.743], [1.53, 4.442, -7.938], [4.621, 4.418, -7.939], [3.1, 1.765, -7.911], [3.069, 7.125, -7.898], [-0.016, 1.781, -7.897], [-0.01, 7.109, -7.86], [-1.554, 4.448, -7.862], [-3.077, 7.108, -7.814], [6.157, 1.77, -7.729], [7.717, 0.879, -7.231], [3.052, 3.555, -7.299], [1.508, 0.875, -7.293], [4.618, 6.25, -7.301], [6.148, 3.522, -7.217], [-1.578, 6.24, -7.247], [1.536, 6.212, -7.258], [4.64, 0.898, -7.208], [0.002, 3.557, -7.244], [1.536, 6.214, -5.35], [4.603, 0.88, -5.32], [3.08, 3.549, -5.377], [4.604, 6.202, -5.366], [7.702, 0.883, -5.32], [6.151, 3.564, -5.326], [-1.531, 6.213, -5.343], [1.542, 0.9, -5.36], [-0.003, 3.556, -5.345], [3.079, 7.097, -4.737], [6.154, 1.774, -4.734], [4.611, 4.443, -4.735], [-3.08, 7.104, -4.753], [0.008, 1.776, -4.734], [-1.539, 4.447, -4.725], [-0.003, 7.098, -4.725], [3.071, 1.776, -4.733], [1.541, 4.438, -4.741], [3.076, 7.103, -2.836], [6.152, 1.776, -2.836], [4.614, 4.44, -2.836], [-3.076, 7.103, -2.836], [0.0, 1.776, -2.836], [-1.538, 4.44, -2.836], [0.0, 7.103, -2.836], [3.076, 1.776, -2.836], [1.538, 4.44, -2.836], [0.0, 0.0, -2.205], [7.69, 2.664, -2.205], [6.152, 5.327, -2.205], [-1.538, 7.991, -2.205], [1.538, 2.664, -2.205], [0.0, 5.327, -2.205], [1.538, 7.991, -2.205], [4.614, 2.664, -2.205], [3.076, 5.327, -2.205], [0.0, 0.0, -0.312], [7.69, 2.664, -0.312], [6.152, 5.327, -0.312], [-1.538, 7.991, -0.312], [1.538, 2.664, -0.312], [0.0, 5.327, -0.312], [1.538, 7.991, -0.312], [4.614, 2.664, -0.312], [3.076, 5.327, -0.312], [3.076, 7.103, 0.312], [6.152, 1.776, 0.312], [4.614, 4.44, 0.312], [-3.076, 7.103, 0.312], [0.0, 1.776, 0.312], [-1.538, 4.44, 0.312], [0.0, 7.103, 0.312], [3.076, 1.776, 0.312], [1.538, 4.44, 0.312], [3.076, 7.103, 2.199], [6.152, 1.776, 2.199], [4.614, 4.44, 2.199], [-3.076, 7.103, 2.199], [0.0, 1.776, 2.199], [-1.538, 4.44, 2.199], [0.0, 7.103, 2.199], [3.076, 1.776, 2.199], [1.538, 4.44, 2.199], [1.538, 6.215, 2.83], [4.614, 0.888, 2.83], [3.076, 3.552, 2.83], [4.614, 6.215, 2.83], [7.69, 0.888, 2.83], [6.152, 3.552, 2.83], [-1.538, 6.215, 2.83], [1.538, 0.888, 2.83], [0.0, 3.552, 2.83], [1.528, 6.209, 4.74], [4.61, 0.888, 4.742], [3.075, 3.548, 4.742], [4.609, 6.216, 4.735], [7.689, 0.883, 4.736], [6.148, 3.549, 4.734], [-1.532, 6.216, 4.729], [1.537, 0.886, 4.723], [0.004, 3.555, 4.729], [3.06, 7.094, 5.347], [6.152, 1.771, 5.349], [4.609, 4.442, 5.349], [-3.067, 7.103, 5.328], [0.006, 1.783, 5.328], [-1.538, 4.439, 5.333], [-0.002, 7.108, 5.364], [3.064, 1.769, 5.359], [1.541, 4.435, 5.364], [-3.058, 7.108, 7.212], [-1.544, 4.435, 7.22], [0.013, 1.789, 7.212], [1.545, 4.439, 7.284], [0.005, 7.111, 7.284], [3.058, 1.764, 7.278], [3.05, 7.089, 7.252], [4.612, 4.441, 7.248], [6.152, 1.774, 7.249], [4.61, 7.99, 7.757], [-0.016, 5.319, 7.861], [4.603, 2.659, 7.857], [-1.525, 2.662, 7.839], [-3.071, 5.34, 7.838], [1.529, 2.668, 7.919], [-1.538, 7.981, 7.919], [3.088, 5.321, 7.917], [6.153, 0.016, 7.918], [4.601, 7.985, 9.577], [-0.027, 5.314, 9.73], [4.597, 2.657, 9.718], [-1.513, 2.664, 9.729], [-3.066, 5.352, 9.728], [1.529, 2.673, 9.905], [-1.534, 7.982, 9.904], [6.162, 0.033, 9.91], [3.104, 5.326, 9.907], [-0.023, 1.684, 10.329], [-3.166, 7.131, 10.329], [-1.571, 4.422, 10.434], [3.152, 7.15, 10.442], [1.485, 4.509, 10.481], [0.033, 7.026, 10.484], [6.152, 1.895, 10.395], [4.713, 4.386, 10.395], [3.114, 1.799, 10.53], [0.765, 5.773, 12.573], [4.536, 7.937, 12.406], [6.202, 3.577, 12.441], [3.302, 1.897, 12.896], [3.562, 4.978, 13.161], [6.094, 0.602, 13.181], [0.287, 2.865, 13.175], [-1.985, 6.801, 13.169], [6.523, 3.766, 15.588], [3.136, 1.808, 15.679], [4.325, 7.818, 15.648], [0.809, 5.796, 15.673], [0.222, 2.796, 16.286], [-2.08, 6.778, 16.287], [3.713, 4.816, 16.312], [6.018, 0.808, 16.324], [7.742, 1.808, 17.924], [5.437, 5.801, 17.939], [1.959, 3.813, 17.92], [-0.337, 7.774, 17.94], [-0.922, 4.795, 18.556], [1.395, 0.804, 18.56], [2.556, 6.801, 18.544], [4.85, 2.8, 18.56], [7.687, 1.779, 20.996], [5.443, 5.81, 21.052], [2.012, 3.835, 20.995], [-0.353, 7.779, 21.054], [-0.887, 4.809, 21.657], [1.362, 0.798, 21.647], [2.546, 6.802, 21.575], [4.845, 2.799, 21.691]]}}, {"contact_face": "(111)", "contact_strains_percent": [1.8, -5.3], "area_angstrom2": 65.5, "formula": "C72Ca19Ge19Si72", "electron_barrier_eV": 0.82, "hole_barrier_eV": 2.31, "interface_energy_J_per_m2": 2.03, "rough_electron_barrier_at_the_opposite_face_eV": 2.04, "k_mesh": [4, 4, 1], "largest_force_eV_per_angstrom": 0.062, "relaxation_settled": true, "thickest_mixed_layer_angstrom": 0.0, "contact_atoms": 38, "contact_atoms_over_3.6_angstrom_from_the_semiconductors": 24, "structure_from_the_learned_potential": {"lattice_angstrom": [[-6.152, 0.0, 0.0], [3.076, -10.655, 0.0], [-1.131, -3.493, 37.324]], "species": ["Ca", "Ge", "Ca", "Ge", "Ge", "Ca", "Ca", "Ca", "Ge", "Ge", "Ca", "C", "C", "C", "C", "C", "C", "C", "C", "Si", "Si", "Si", "Si", "Si", "Si", "Si", "Si", "C", "C", "C", "C", "C", "C", "C", "C", "Si", "Si", "Si", "Si", "Si", "Si", "Si", "Si", "C", "C", "C", "C", "C", "C", "C", "C", "Si", "Si", "Si", "Si", "Si", "Si", "Si", "Si", "C", "C", "C", "C", "C", "C", "C", "C", "Si", "Si", "Si", "Si", "Si", "Si", "Si", "Si", "C", "C", "C", "C", "C", "C", "C", "C", "Si", "Si", "Si", "Si", "Si", "Si", "Si", "Si", "C", "C", "C", "C", "C", "C", "C", "C", "Si", "Si", "Si", "Si", "Si", "Si", "Si", "Si", "C", "C", "C", "C", "C", "C", "C", "C", "Si", "Si", "Si", "Si", "Si", "Si", "Si", "Si", "C", "C", "C", "C", "C", "C", "C", "C", "Si", "Si", "Si", "Si", "Si", "Si", "Si", "Si", "C", "C", "C", "C", "C", "C", "C", "C", "Si", "Si", "Si", "Si", "Si", "Si", "Si", "Si", "Ge", "Ge", "Ca", "Ge", "Ge", "Ca", "Ca", "Ca", "Ge", "Ca", "Ca", "Ca", "Ge", "Ge", "Ge", "Ge", "Ge", "Ca", "Ca", "Ca", "Ca", "Ge", "Ge", "Ge", "Ge", "Ca", "Ca"], "cartesian_positions_angstrom": [[-2.247, -7.099, -15.023], [-0.686, -2.5, -14.953], [-3.766, -1.953, -15.091], [0.786, -7.631, -14.716], [1.96, -8.559, -12.552], [1.332, -5.577, -12.452], [-1.36, -9.964, -12.357], [-1.315, -0.96, -12.355], [-4.485, -2.497, -12.433], [-2.064, -7.076, -12.17], [-1.676, -4.166, -12.377], [1.534, -8.0, -10.474], [-1.565, -7.968, -10.412], [-3.06, -0.02, -10.408], [-0.017, -5.315, -10.395], [-1.546, -2.641, -10.404], [0.008, -0.012, -10.372], [-3.064, -5.37, -10.419], [-4.632, -2.67, -10.398], [0.015, -8.908, -9.85], [-3.098, -8.917, -9.789], [-0.026, -3.543, -9.805], [-1.512, -6.186, -9.729], [-3.069, -3.536, -9.819], [-4.608, -0.884, -9.79], [1.524, -6.219, -9.778], [-1.543, -0.884, -9.713], [-0.009, -8.865, -7.917], [-3.08, -8.881, -7.885], [1.539, -6.225, -7.881], [-1.539, -6.218, -7.848], [-0.003, -3.55, -7.881], [-4.613, -0.895, -7.867], [-3.079, -3.567, -7.893], [-1.536, -0.89, -7.83], [-1.535, -9.771, -7.265], [1.526, -9.76, -7.254], [0.0, -7.108, -7.249], [-1.536, -4.434, -7.248], [-4.62, -4.438, -7.26], [-3.077, -7.112, -7.248], [0.008, -1.783, -7.24], [-3.081, -1.784, -7.249], [1.536, -9.763, -5.349], [0.0, -7.108, -5.347], [-1.54, -4.438, -5.344], [-1.539, -9.764, -5.352], [-3.076, -7.102, -5.348], [-4.613, -4.447, -5.349], [0.002, -1.777, -5.337], [-3.077, -1.782, -5.346], [-3.077, -8.877, -4.73], [1.537, -6.22, -4.728], [0.001, -3.554, -4.729], [-0.001, -8.881, -4.728], [-1.538, -6.216, -4.73], [-3.078, -3.553, -4.728], [-4.612, -0.889, -4.73], [-1.54, -0.89, -4.731], [-3.076, -8.879, -2.836], [1.538, -6.215, -2.836], [0.0, -3.552, -2.836], [0.0, -8.879, -2.836], [-1.538, -6.215, -2.836], [-3.076, -3.552, -2.836], [-4.614, -0.888, -2.836], [-1.538, -0.888, -2.836], [-1.538, -7.991, -2.205], [-3.076, -5.327, -2.205], [-4.614, -2.664, -2.205], [1.538, -7.991, -2.205], [0.0, -5.327, -2.205], [-1.538, -2.664, -2.205], [-3.076, 0.0, -2.205], [0.0, 0.0, -2.205], [-1.538, -7.991, -0.312], [-3.076, -5.327, -0.312], [-4.614, -2.664, -0.312], [1.538, -7.991, -0.312], [0.0, -5.327, -0.312], [-1.538, -2.664, -0.312], [-3.076, 0.0, -0.312], [0.0, 0.0, -0.312], [-3.076, -8.879, 0.312], [1.538, -6.215, 0.312], [0.0, -3.552, 0.312], [0.0, -8.879, 0.312], [-1.538, -6.215, 0.312], [-3.076, -3.552, 0.312], [-4.614, -0.888, 0.312], [-1.538, -0.888, 0.312], [-3.076, -8.879, 2.199], [1.538, -6.215, 2.199], [0.0, -3.552, 2.199], [0.0, -8.879, 2.199], [-1.538, -6.215, 2.199], [-3.076, -3.552, 2.199], [-4.614, -0.888, 2.199], [-1.538, -0.888, 2.199], [1.538, -9.767, 2.83], [0.0, -7.103, 2.83], [-1.538, -4.44, 2.83], [-1.538, -9.767, 2.83], [-3.076, -7.103, 2.83], [-4.614, -4.44, 2.83], [0.0, -1.776, 2.83], [-3.076, -1.776, 2.83], [1.542, -9.757, 4.738], [-0.005, -7.099, 4.72], [-1.537, -4.431, 4.74], [-1.538, -9.768, 4.743], [-3.077, -7.105, 4.74], [-4.605, -4.44, 4.735], [0.0, -1.781, 4.72], [-3.069, -1.768, 4.733], [-3.073, -8.877, 5.372], [1.529, -6.222, 5.344], [0.011, -3.55, 5.353], [-0.0, -8.861, 5.348], [-1.536, -6.216, 5.348], [-3.075, -3.54, 5.35], [-4.623, -0.896, 5.343], [-1.522, -0.882, 5.338], [-1.516, -0.886, 7.227], [1.52, -6.232, 7.232], [-0.002, -8.856, 7.242], [-4.625, -0.897, 7.24], [-3.066, -3.546, 7.245], [-1.534, -6.214, 7.243], [0.011, -3.54, 7.258], [-3.062, -8.878, 7.296], [0.003, -10.65, 7.761], [-3.097, -5.34, 7.817], [-1.529, -2.653, 7.869], [0.003, -5.318, 7.867], [-4.595, -2.665, 7.889], [-6.146, 0.001, 7.908], [-1.531, -7.979, 7.911], [1.543, -7.992, 7.912], [-0.003, -10.648, 9.587], [-3.131, -5.366, 9.669], [-0.014, -5.294, 9.767], [-1.533, -2.653, 9.785], [1.544, -7.999, 9.853], [-4.562, -2.67, 9.849], [-1.519, -7.983, 9.883], [-6.141, -0.002, 9.897], [-1.62, -0.86, 10.348], [-1.574, -6.145, 10.332], [0.023, -8.953, 10.364], [-4.519, -0.864, 10.378], [-3.013, -3.647, 10.377], [0.01, -3.524, 10.447], [1.5, -6.196, 10.456], [-3.068, -8.845, 10.608], [0.012, -10.5, 12.426], [-2.19, -4.959, 12.427], [-0.069, -0.177, 12.919], [-0.026, -3.582, 12.871], [1.457, -5.805, 12.944], [-1.403, -7.768, 13.175], [-3.379, -2.613, 13.555], [-0.995, -4.57, 15.59], [-2.69, -9.423, 15.485], [0.349, -10.009, 15.62], [0.402, -1.581, 16.549], [1.901, -6.87, 16.054], [-1.211, -7.5, 16.391], [-2.651, -2.093, 16.693], [-3.984, -4.042, 16.002], [0.119, -8.581, 18.339], [-1.392, -3.185, 18.604], [-4.549, -3.825, 18.889], [-2.968, -9.173, 18.528], [-3.057, -0.736, 19.452], [-1.584, -6.08, 19.199], [1.532, -6.72, 19.381], [0.041, -1.32, 19.672], [-3.296, -7.85, 21.311], [-4.838, -2.452, 21.699], [-1.779, -3.06, 21.665], [-0.267, -8.372, 21.365]]}, "structure_relaxed_in_r2scan": {"lattice_angstrom": [[-6.152, 0.0, 0.0], [3.076, -10.655, 0.0], [-1.107, -3.563, 37.325]], "species": ["Ca", "Ge", "Ca", "Ge", "Ge", "Ca", "Ca", "Ca", "Ge", "Ge", "Ca", "C", "C", "C", "C", "C", "C", "C", "C", "Si", "Si", "Si", "Si", "Si", "Si", "Si", "Si", "C", "C", "C", "C", "C", "C", "C", "C", "Si", "Si", "Si", "Si", "Si", "Si", "Si", "Si", "C", "C", "C", "C", "C", "C", "C", "C", "Si", "Si", "Si", "Si", "Si", "Si", "Si", "Si", "C", "C", "C", "C", "C", "C", "C", "C", "Si", "Si", "Si", "Si", "Si", "Si", "Si", "Si", "C", "C", "C", "C", "C", "C", "C", "C", "Si", "Si", "Si", "Si", "Si", "Si", "Si", "Si", "C", "C", "C", "C", "C", "C", "C", "C", "Si", "Si", "Si", "Si", "Si", "Si", "Si", "Si", "C", "C", "C", "C", "C", "C", "C", "C", "Si", "Si", "Si", "Si", "Si", "Si", "Si", "Si", "C", "C", "C", "C", "C", "C", "C", "C", "Si", "Si", "Si", "Si", "Si", "Si", "Si", "Si", "C", "C", "C", "C", "C", "C", "C", "C", "Si", "Si", "Si", "Si", "Si", "Si", "Si", "Si", "Ge", "Ge", "Ca", "Ge", "Ge", "Ca", "Ca", "Ca", "Ge", "Ca", "Ca", "Ca", "Ge", "Ge", "Ge", "Ge", "Ge", "Ca", "Ca", "Ca", "Ca", "Ge", "Ge", "Ge", "Ge", "Ca", "Ca"], "cartesian_positions_angstrom": [[-2.248, -7.011, -14.965], [-0.749, -2.416, -14.949], [-3.81, -1.884, -15.055], [0.797, -7.536, -14.698], [1.947, -8.48, -12.553], [1.261, -5.548, -12.436], [-1.4, -9.886, -12.282], [-1.313, -0.89, -12.348], [-4.43, -2.429, -12.395], [-2.163, -6.918, -12.051], [-1.704, -4.078, -12.435], [1.525, -8.004, -10.457], [-1.574, -7.964, -10.399], [-3.058, -0.02, -10.411], [-0.009, -5.315, -10.38], [-1.532, -2.64, -10.419], [0.011, -0.011, -10.38], [-3.046, -5.411, -10.458], [-4.612, -2.673, -10.397], [0.012, -8.909, -9.84], [-3.103, -8.92, -9.78], [-0.016, -3.544, -9.802], [-1.488, -6.194, -9.694], [-3.05, -3.543, -9.831], [-4.609, -0.886, -9.783], [1.525, -6.232, -9.767], [-1.536, -0.887, -9.712], [-0.01, -8.873, -7.911], [-3.085, -8.876, -7.877], [1.545, -6.231, -7.877], [-1.533, -6.219, -7.834], [0.007, -3.548, -7.88], [-4.608, -0.902, -7.87], [-3.072, -3.576, -7.906], [-1.538, -0.895, -7.837], [-1.54, -9.778, -7.266], [1.528, -9.768, -7.252], [0.004, -7.116, -7.244], [-1.528, -4.434, -7.246], [-4.614, -4.442, -7.263], [-3.074, -7.114, -7.238], [0.009, -1.783, -7.242], [-3.079, -1.792, -7.253], [1.533, -9.769, -5.35], [0.004, -7.11, -5.346], [-1.536, -4.441, -5.347], [-1.538, -9.77, -5.357], [-3.076, -7.108, -5.343], [-4.611, -4.448, -5.355], [0.003, -1.781, -5.342], [-3.077, -1.789, -5.348], [-3.077, -8.884, -4.731], [1.54, -6.218, -4.728], [0.003, -3.554, -4.73], [-0.002, -8.883, -4.729], [-1.537, -6.217, -4.731], [-3.076, -3.558, -4.729], [-4.613, -0.892, -4.732], [-1.538, -0.894, -4.733], [-3.076, -8.879, -2.836], [1.538, -6.215, -2.836], [0.0, -3.552, -2.836], [0.0, -8.879, -2.836], [-1.538, -6.215, -2.836], [-3.076, -3.552, -2.836], [-4.614, -0.888, -2.836], [-1.538, -0.888, -2.836], [-1.538, -7.991, -2.205], [-3.076, -5.327, -2.205], [-4.614, -2.664, -2.205], [1.538, -7.991, -2.205], [0.0, -5.327, -2.205], [-1.538, -2.664, -2.205], [-3.076, 0.0, -2.205], [0.0, 0.0, -2.205], [-1.538, -7.991, -0.312], [-3.076, -5.327, -0.312], [-4.614, -2.664, -0.312], [1.538, -7.991, -0.312], [0.0, -5.327, -0.312], [-1.538, -2.664, -0.312], [-3.076, 0.0, -0.312], [0.0, 0.0, -0.312], [-3.076, -8.879, 0.312], [1.538, -6.215, 0.312], [0.0, -3.552, 0.312], [0.0, -8.879, 0.312], [-1.538, -6.215, 0.312], [-3.076, -3.552, 0.312], [-4.614, -0.888, 0.312], [-1.538, -0.888, 0.312], [-3.076, -8.879, 2.199], [1.538, -6.215, 2.199], [0.0, -3.552, 2.199], [0.0, -8.879, 2.199], [-1.538, -6.215, 2.199], [-3.076, -3.552, 2.199], [-4.614, -0.888, 2.199], [-1.538, -0.888, 2.199], [1.538, -9.767, 2.83], [0.0, -7.103, 2.83], [-1.538, -4.44, 2.83], [-1.538, -9.767, 2.83], [-3.076, -7.103, 2.83], [-4.614, -4.44, 2.83], [0.0, -1.776, 2.83], [-3.076, -1.776, 2.83], [1.54, -9.765, 4.737], [-0.006, -7.103, 4.717], [-1.536, -4.443, 4.734], [-1.54, -9.768, 4.738], [-3.079, -7.11, 4.734], [-4.612, -4.444, 4.731], [-0.0, -1.783, 4.717], [-3.075, -1.775, 4.731], [-3.075, -8.88, 5.373], [1.529, -6.225, 5.344], [0.004, -3.552, 5.35], [-0.002, -8.866, 5.346], [-1.541, -6.222, 5.349], [-3.075, -3.55, 5.345], [-4.625, -0.895, 5.341], [-1.526, -0.89, 5.34], [-1.52, -0.89, 7.229], [1.517, -6.231, 7.229], [-0.001, -8.859, 7.236], [-4.63, -0.898, 7.234], [-3.072, -3.552, 7.237], [-1.546, -6.222, 7.244], [0.008, -3.546, 7.252], [-3.072, -8.882, 7.296], [-0.003, -10.651, 7.764], [-3.103, -5.34, 7.829], [-1.537, -2.66, 7.868], [-0.008, -5.324, 7.862], [-4.596, -2.667, 7.886], [-6.148, -0.003, 7.918], [-1.534, -7.986, 7.915], [1.537, -7.99, 7.917], [-0.007, -10.641, 9.584], [-3.132, -5.36, 9.686], [-0.021, -5.292, 9.746], [-1.536, -2.648, 9.78], [1.538, -7.99, 9.85], [-4.563, -2.669, 9.838], [-1.524, -7.976, 9.881], [-6.142, -0.004, 9.898], [-1.628, -0.858, 10.354], [-1.57, -6.141, 10.354], [0.021, -8.946, 10.375], [-4.517, -0.869, 10.382], [-3.014, -3.635, 10.391], [0.005, -3.527, 10.423], [1.483, -6.19, 10.452], [-3.072, -8.849, 10.617], [0.033, -10.513, 12.401], [-2.159, -4.97, 12.493], [-0.06, -0.202, 12.922], [0.009, -3.54, 12.816], [1.385, -5.817, 12.93], [-1.453, -7.795, 13.174], [-3.37, -2.601, 13.604], [-1.015, -4.531, 15.604], [-2.676, -9.422, 15.486], [0.382, -10.013, 15.633], [0.402, -1.54, 16.644], [1.904, -6.836, 16.049], [-1.204, -7.504, 16.39], [-2.661, -2.083, 16.769], [-4.098, -3.958, 16.015], [0.161, -8.551, 18.321], [-1.371, -3.17, 18.654], [-4.461, -3.818, 18.91], [-2.938, -9.161, 18.54], [-3.031, -0.713, 19.495], [-1.545, -6.08, 19.227], [1.563, -6.712, 19.41], [0.069, -1.324, 19.712], [-3.251, -7.842, 21.29], [-4.831, -2.418, 21.732], [-1.766, -3.028, 21.712], [-0.238, -8.351, 21.39]]}}], "notes_on_the_results": {"notes": ["the search could add or remove atoms at the chemical potentials given, as if from a reservoir, and the interface energy includes what that gained; had the two crystals been their only source, with pure elements left over, the same cells would give 2.26 J/m², or less if those elements reacted in turn"]}, "run_times": ["structure search with the learned potential PET-MAD, 2 runs (182 to 192 atoms): 692 to 771 s each on 16 vCPUs (Intel Xeon).", "r²SCAN relaxation in our DFT code, 2 runs (182 to 192 atoms): 291 to 462 s each on 16 vCPUs (Intel Xeon).", "r²SCAN single point in our DFT code (192 atoms): 859 s on 16 vCPUs (Intel Xeon).", "r²SCAN single point in our DFT code (182 atoms): 147 s on 16 vCPUs (AMD EPYC)."]}